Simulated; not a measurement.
{"formula": "Ba3P14", "space_group": "P2_1/c", "property": "relaxed structure and formation energy", "method": {"name": "r²SCAN", "program": "dft", "known_error": "On compounds other than oxides and halides in our tests, it missed measured formation enthalpies by 0.06 eV per atom and volumes by 1.6% on average. Its competing phases and elements may have used one too. Put on one zero, their energies agreed within 0.13 meV per atom in nine of ten, but about one magnetic run in fifty ended in another state."}, "notes": ["The hull is built from a list of measured and predicted phases of these elements, in the same method. Most of those were relaxed by a learned potential and then loosely by DFT, which in a few left the potential's cell as it was.", "A label such as Ba1 counts that element's sites, in the structure's order.", "The formation energy is relative to bcc Ba and black P (measured enthalpies usually start from red P or else from white P, which lies higher).", "Our list of phases has no other structure of this formula, so none was compared.", "The gap in r²SCAN is typically 20 to 30% too narrow, by our tests."], "values": {"formation_energy_eV_per_atom": -0.629, "energy_above_hull_meV_per_atom": 0, "cohesive_energy_eV_per_atom": 3.78, "band_gap_eV": 2.0, "gap_is_direct": false, "least_direct_gap_eV": 2.1, "density_g_per_cm3": 3.18, "volume_Å3_per_atom": 25.93, "magnetic_order": "none", "dimensions_of_bonding": 3, "is_polar": false, "nearest_neighbours_Å": {"P–P": 2.15, "Ba–P": 3.29}, "neighbours": {"Ba1": "8 P at 3.29 to 3.42 Å [2 more P at 3.77 Å]", "Ba2": "11 P at 3.30 to 3.82 Å [3 more P at 4.09 to 4.21 Å]", "P1 and P4": "3 P at 2.15 to 2.29 Å and 2 Ba at 3.42 to 3.71 Å", "P2 and P7": "2 P at 2.15 to 2.21 Å (98 to 100° apart) and 3 Ba at 3.30 to 3.51 Å", "P3 and P5": "3 P at 2.15 to 2.26 Å and 1 Ba at 3.41 to 3.58 Å", "P6": "2 P at 2.15 and 2.19 Å (98° apart) and 2 Ba at 3.29 and 3.34 Å"}, "lowest_mixture_of_other_formulas": [{"formula": "BaP8", "space_group": "P-1", "share_of_atoms": 0.529, "formation_energy_eV_per_atom": -0.407, "structure_is_from": "the Materials Project"}, {"formula": "BaP3", "space_group": "C2/m", "share_of_atoms": 0.471, "formation_energy_eV_per_atom": -0.837, "structure_is_from": "the Materials Project"}], "energy_above_that_mixture_meV_per_atom": -19}, "measured": ["Measured at an unlisted temperature: a = 6.517 Å, b = 12.990 Å, c = 11.902 Å and β = 122.70° (Naturwissenschaften 60, 429, 1973; COD 1539646). The relaxed volume is 4.0% larger. In the measured cell, the relaxed fractional coordinates put every atom within 0.24 Å of its measured place.", "Measured: volume 24.94 Å³/atom (diffraction)."], "structure": {"cell": {"a": 6.563, "b": 13.136, "c": 12.097, "beta": 122.28}, "sites": [["Ba", "2a", 0, 0, 0], ["Ba", "4e", 0.1783, 0.1518, 0.3841], ["P", "4e", 0.0534, 0.1512, 0.6494], ["P", "4e", 0.263, 0.2247, 0.1431], ["P", "4e", 0.2807, 0.011, 0.686], ["P", "4e", 0.296, 0.0864, 0.8557], ["P", "4e", 0.3732, 0.7141, 0.7258], ["P", "4e", 0.3884, 0.6815, 0.5525], ["P", "4e", 0.4083, 0.5632, 0.8142]], "relaxed_in": "r²SCAN", "before_relaxation": {"source": "a measured one from the Crystallography Open Database", "space_group": "P2_1/c", "cell": {"a": 6.517, "b": 12.99, "c": 11.902, "beta": 122.7}, "sites": [["Ba", "2a", 0, 0, 0], ["Ba", "4e", 0.1543, 0.15, 0.3612], ["P", "4e", 0.0541, 0.1482, 0.6489], ["P", "4e", 0.2628, 0.225, 0.1403], ["P", "4e", 0.2908, 0.008, 0.6885], ["P", "4e", 0.3064, 0.0851, 0.861], ["P", "4e", 0.3695, 0.7159, 0.7255], ["P", "4e", 0.3798, 0.6848, 0.5476], ["P", "4e", 0.4017, 0.5635, 0.8157]]}}, "notes_on_the_results": {"notes": ["DFT reaches this structure both by itself and after a learned potential has taken the relaxation's first steps. No distortion of lower symmetry was looked for, except any that an order of spins or orbitals brings, so the crystal may be unstable against one.", "Through its 8 P, Ba1 shares edges with 4 Ba, and corners with 4 Ba. Through its 11 P, Ba2 shares edges with 6 Ba, and corners with 2 Ba.", "The relaxed crystal is itself among the listed phases, one from the Materials Project, and the Materials Project or the COD lists a sample in its space group.", "No moments survive from a start with parallel spins.", "The band gap is indirect, from a point near k = (0.5, 0, −0.33) to a point near k = (0, 0, 0.33). The least direct gap lies at a point near k = (0.46, 0.14, −0.59). Here k is in the reciprocal axes of the conventional cell."]}, "run_times": {"relaxation_and_ground_state": ["The learned potential PET-MAD, first guess at the structure, which DFT may not use (34 atoms): 13 s on 4 vCPUs (AMD EPYC).", "r²SCAN single point, 3 runs (34 atoms): from 14 s (12 k-points, spin-polarised) to 17 s (54 k-points) on 16 vCPUs (AMD EPYC), summing to 46 s.", "r²SCAN relaxation, 2 runs (34 atoms, 12 k-points, 6 steps): 15 to 16 s each on 16 vCPUs (AMD EPYC).", "r²SCAN single point with band energies, 3 runs (34 atoms, 12 k-points): from 15 s (bands at 15 k-points) to 28 s (bands at 50 k-points) on 16 vCPUs (AMD EPYC), summing to 69 s.", "Together these used 40 vCPU-minutes."]}}